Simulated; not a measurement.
{"formula": "Sc4Pd2Ag", "space_group": "R-3m", "property": "optical response and colour of a metal", "method": {"name": "r²SCAN", "program": "dft", "known_error": "In our tests on 21 metals, its reflectance near 633 nm missed the measured one by 4 percentage points in the median, but by 19 to 28 in copper, TiN and AuAl₂, and in an earlier test by 38 in VN."}, "notes": ["The spectrum is that of independent particles, without local fields or spin–orbit coupling. The free electrons' damping isn't calculated, but taken as 0.1 eV. The transitions between bands are smeared by 0.1 eV, and their lifetimes, which would smooth peaks and dips, are left out.", "A reflectance is a flat surface's at normal incidence, and the colour is that of its mirror reflection in daylight. They and ε are means over polarisations. The film is free-standing and has that mean ε, and the sunlight is AM1.5G. The sphere is far smaller than the wavelength, and a value for a range is a mean over photon energy. The dip is the lowest clear local minimum from 390 to 750 nm, and its place is only rough.", "The lowest plasmon is taken as the first energy at which ε₁ rises through zero with an ε₂ under 2, or under 5 if that zero is sharp. The strongest peak of energy loss can lie far higher. Over 8 eV ε₁ often grazes zero, so the plasmon can be many eV wide, and another zero could have counted. Its energy hasn't been tested against measurement."], "structure": {"cell": {"a": 4.68, "c": 22.389}, "sites": [["Sc", "6c", 0, 0, 0.1298], ["Sc", "6c", 0, 0, 0.3816], ["Pd", "6c", 0, 0, 0.2532], ["Ag", "3a", 0, 0, 0]], "relaxed_in": "r²SCAN", "starting_structure": "a calculated one from the Alexandria database"}, "values": {"unscreened_plasma_energy_of_free_electrons_eV": 3.5, "least_unscreened_plasma_energy_over_polarisations_eV": 3.41, "polarisation_of_plasmon_and_onset": "none, as they are those of the mean ε", "lowest_plasmon_eV": 11.1, "interband_onset_eV": null, "reflectance_percent": {"450 nm": 29, "550 nm": 43, "633 nm": 52, "650 nm": 52}, "permittivity_at_633_nm": {"ε1": -3.7, "ε2": 10}, "dip_in_reflectance": {"wavelength_nm": 460, "reflectance_percent": 29}, "interband_ε2": {"0.5 eV": 89, "0.75 eV": 53, "1 eV": 29, "1.25 eV": 18, "1.5 eV": 11, "2 eV": 9.4, "3 eV": 7.5, "5 eV": 7.4}, "plasmonic_quality_−ε1/ε2_at_633_nm": 0.37, "colour_CIELAB": {"L*": 72, "a*": 3, "b*": 17, "C*": 17}, "sunlight_absorbed_by_an_opaque_piece_percent": 43, "daylight_through_a_10_nm_film_percent": 47, "width_of_hyperbolic_range_eV": 0.0, "absorption_of_a_small_sphere_in_water_um2_per_um3": {"400 to 700 nm": 25, "700 to 1350 nm": 8.1}, "mean_interband_ε2_from_800_to_2500_nm": 36}, "ground_state": {"method": "r²SCAN", "program": "dft", "energy_above_hull_meV_per_atom": 84, "magnetic_order": "none"}, "notes_on_the_results": {"notes": ["The free electrons' plasma energy is 3.50 eV (3.4 across c and 3.7 along c). The mean ε₁ first rises through zero at 2.49 eV, but with an ε₂ of 6.3 that is too damped to count as a plasmon. The lowest zero that is sharp, or has little loss, is the plasmon at 11.10 eV.", "Up to 8 eV, the mean ε₂ of the transitions between bands has local peaks of 9.8 at 3.4 eV, 9.6 at 5.6 eV and 5.0 at 7.4 eV. It is already over 1 at 0.3 eV, the lowest energy that is looked at, so no onset is given. A clear window, in which it stays under 1 just above the plasmon, is looked for only where the plasmon lies under 5 eV.", "Between 0.5 and 5 eV, a small sphere of it in water absorbs with its most prominent peak at 2.44 eV, where its cross-section for each volume is 33 μm² per μm³ and ε is −0.65 + 5.9i. By 5 eV that cross-section has risen further, to 51. The sphere's plasmon needs ε₁ near −3.5 and a small ε₂.", "From 4.56 eV to 4.71 eV, ε₁ is negative for one polarisation and positive for another, and that is the widest of several such stretches. But to count as hyperbolic it has to be larger in size than ε₂ in both, and no such range is 0.05 eV wide. Within that stretch it comes nearest at 4.64 eV, where ε is −0.46 + 7.3i across c and 0.47 + 6.7i along c."]}, "run_times": {"this_property": ["r²SCAN single point with independent-particle optics (7 atoms, 500 k-points, 123 bands, k·p interpolation between the k-points): 83 s on 4 vCPUs (Intel Xeon)."]}}